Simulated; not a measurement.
{"formula": "Cd4ZnTe5", "space_group": "R3m", "property": "point defect", "of": {"defect": "Li on Cd's site", "site": ["Cd", "3a", 0, 0, 0.4015]}, "method": {"name": "HSE06 supercell at one k-point, with the atoms held where r²SCAN+rVV10 left them after a search in PBEsol, and corrected for its size", "program": "VASP 6.6.1, with our DFT code for the band gap and the permittivities, and pydefect 0.10.1 for the correction", "known_error": "Only two deep acceptors' levels were checked, which were 0.06 and 0.13 eV deeper than measured."}, "notes": ["Only the nearest neighbours are listed, so longer bonds may be left out.", "The remaining notes are on the crystal's structure and ground state.", "Without spin–orbit coupling, a narrow gap in r²SCAN+rVV10 of a compound of Sb, Te, Hg or Tl can be too wide as well as too narrow.", "With spin–orbit coupling a gap in r²SCAN+rVV10 is usually too narrow, so it needn't be nearer the real one than the gap without."], "caution": "Some of these results are doubtful; see the notes after them.", "values": {"host_band_gap_eV": 1.57, "stable_charges": [0, -1], "transition_levels": [{"charges": "0/-1", "above_valence_band_eV": null, "below_conduction_band_eV": null}]}, "structure": {"cell": {"a": 4.543, "c": 55.94}, "sites": [["Cd", "3a", 0, 0, 0], ["Cd", "3a", 0, 0, 0.1969], ["Cd", "3a", 0, 0, 0.4015], ["Cd", "3a", 0, 0, 0.5985], ["Zn", "3a", 0, 0, 0.7997], ["Te", "3a", 0, 0, 0.1465], ["Te", "3a", 0, 0, 0.3512], ["Te", "3a", 0, 0, 0.5482], ["Te", "3a", 0, 0, 0.7526], ["Te", "3a", 0, 0, 0.9497]], "relaxed_in": "r²SCAN+rVV10", "starting_structure": "a calculated one from the Alexandria database"}, "ground_state": {"method": "r²SCAN+rVV10", "program": "our DFT code", "energy_above_hull_meV_per_atom": 14, "magnetic_order": "none"}, "notes_on_the_results": {"notes": ["Charges from +1 to −1 were calculated, in a supercell of 70 atoms whose images lie 12.0 Å apart. There, at one mean-value k-point, away from Γ, VASP relaxed ten defect structures with PBEsol, and then, with r²SCAN+rVV10, the best at each charge that the defect held. A relaxation stops, often at its first step in the second functional, once it is predicted to gain under 4 meV more in the first or 8 meV in the second, and that gain is counted. One that runs out of steps may have up to 50 meV left. The size correction (after Kumagai and Oba) uses a static permittivity of 10.5 to 10.7 by axis. Of three sites it is on the one that is lowest at a charge of −1, by 0.01 and 0.04 eV in PBEsol. Its other charges were started only there, and on another site its levels may differ. Of the four sites that Cd has, only three were calculated.", "VASP then ran HSE06 on two of the defect's structures and on the perfect cell, with the atoms held. Those are the states that were stable in r²SCAN or might become so, and the hybrid hasn't tested any other charge. The valence-band top is the perfect cell's highest level, moved by r²SCAN's step from its k-point to the true top, and the gap of 1.6 eV is HSE06's by our DFT code. These values leave out spin–orbit coupling, which narrows the ground state's gap by 0.26 eV.", "A carrier is widely spread in the hybrid. In so small a cell its exchange with itself and the size correction then make its level too deep, so that isn't settled. In our tests such acceptors came out 0.15 to 0.35 eV deeper than measured.", "As the Fermi level rises through the gap, the defect's charge goes from 0 to −1. (0/−1) isn't settled, and came out 0.09 eV above the valence-band top and 1.48 eV below the conduction-band bottom. No positive state was found to be stable in the gap.", "Counting from the valence-band top, the study from r²SCAN+rVV10's energies, in the same gap, has (0/−1) not settled.", "At a charge of −1, it has 4 Te at 2.71 Å, where Cd had 4 Te at 2.81 Å. At a charge of 0, with one unpaired electron, it has 4 Te at 2.71 Å, where Cd had 4 Te at 2.81 Å.", "At a charge of 0 a carrier has a wide orbital, which in so small a cell gains up to 0.06 eV too much by exchange with itself, so it may be bound that much less."]}, "run_times": {"this_property": ["Our DFT code, r²SCAN single point, 2 runs (10 atoms): 5 s (25 k-points) and 25 s (128 k-points) on 4 vCPUs.", "Our DFT code, r²SCAN single point with band energies (10 atoms, 25 k-points, bands at 35 k-points): 5 s on 16 vCPUs (AMD EPYC).", "Our DFT code, r²SCAN single point with band energies, 2 runs (10 atoms): 9 s (64 k-points, bands at 4 k-points) and 12 s (25 k-points, bands at 7 k-points) on 4 vCPUs (Intel Xeon 6975P-C).", "Our DFT code, HSE06 single point with band energies (10 atoms, 49 k-points, bands at 1 k-point): 85 s on 16 vCPUs (AMD EPYC).", "Our DFT code, r²SCAN DFPT Γ-point phonons, permittivity and Born charges with their ground state (10 atoms, 100 k-points, 200-point k-mesh for the density and further k-points of its own for the field's response): 9 s on one H100 GPU.", "pydefect, finite-size charge corrections, 14 runs: 2 to 3 s each on 4 vCPUs, summing to 30 s.", "Its runs, timed or not, include those on the perfect crystal, and the semilocal search for the defect's structures."]}}